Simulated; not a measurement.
{"formula": "VNiPd", "space_group": "Pmmn", "property": "Bader charges", "method": {"name": "r²SCAN, with Bader's analysis of the density", "program": "our DFT code", "known_error": "In our tests on over 100 crystals, our DFT code's and VASP's mean charges of an element differed by 0.01 e in the median, and by about 0.3 e at most, in perchlorates, where our DFT code's match a calculation with all the electrons."}, "notes": ["A Bader charge is not an oxidation state: in a salt it's usually smaller, and in an alloy it also counts how the atoms share the space.", "Our own script averages the atoms' charges, and gives any maximum of the density on a bond between two like atoms of a non-metal or metalloid to those atoms.", "Electrons between the atoms, as in an electride, count as an atom's unless the density has a maximum there."], "caution": "The crystal's structure or ground state is in some doubt; see the notes after the results.", "structure": {"origin_choice": 2, "cell": {"a": 2.697, "b": 3.523, "c": 8.069}, "sites": [["V", "2a", 0.25, 0.25, 0.2257], ["Ni", "2a", 0.25, 0.25, 0.9278], ["Pd", "2a", 0.25, 0.25, 0.6036]], "relaxed_in": "r²SCAN", "starting_structure": "a calculated one from the Open Quantum Materials Database"}, "values": {"mean_charges_e": {"V": 1.1, "Ni": -0.47, "Pd": -0.64}, "mean_basin_volumes_Å3": {"V": 9.8, "Ni": 12.3, "Pd": 16.3}}, "ground_state": {"method": "r²SCAN", "program": "our DFT code", "energy_above_hull_meV_per_atom": 37, "magnetic_order": "antiferromagnetic"}, "notes_on_the_results": {"notes": ["The remaining notes are on the crystal's structure and ground state.", "Only some starts reach its moments, and DFT often gives such a metal moments that the real one lacks, so this one's may not be real.", "In its magnetic order, a distortion shifts atoms by up to 0.01 Å, which is averaged out in the structure that is given."]}, "run_times": {"this_property": ["Our DFT code, r²SCAN single point with Bader charges (24 atoms, 384 k-points, spin-polarised): 11 min on 16 vCPUs (Intel Xeon)."]}}